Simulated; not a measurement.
{"formula": "CsSr(N3)3", "space_group": "C2/c", "property": "band gap under pressure", "method": {"name": "r²SCAN, from cells of slightly less and more volume with the shape and atoms relaxed, at 0 K", "program": "dft", "known_error": "In our tests of r²SCAN on nine mostly stiff crystals without moments, the gap's dE/d ln V was on average 1.0 eV from the measured one and its dE/dP 7 meV per GPa, though a soft crystal's error per GPa can be many times that."}, "notes": ["The remaining notes are on the crystal's structure and ground state.", "r²SCAN makes azides too stable beside N₂. So an azide can seem stable though the real one would release energy by giving off N₂.", "The gap in r²SCAN is typically 20 to 30% too narrow, by our tests."], "caution": "Some of these results are doubtful; see the notes after them.", "values": {"gap_slope_with_pressure_meV_per_GPa": -26.3, "gap_slope_with_log_volume_eV": 0.69, "least_direct_gap_slope_with_log_volume_eV": 0.65, "hydrostatic_bulk_modulus_GPa": 26.4}, "structure": {"cell": {"a": 9.162, "b": 10.19, "c": 9.04, "beta": 120.03}, "sites": [["Cs", "4e", 0, 0.2971, 0.25], ["Sr", "4e", 0, 0.7393, 0.25], ["N", "4a", 0, 0, 0], ["N", "8f", 0.0603, 0.1039, 0.5486], ["N", "8f", 0.1742, 0.4149, 0.6516], ["N", "8f", 0.1964, 0.4854, 0.102], ["N", "8f", 0.2181, 0.3842, 0.053]], "relaxed_in": "r²SCAN", "starting_structure": "a measured one from the Crystallography Open Database"}, "ground_state": {"method": "r²SCAN", "program": "dft", "energy_above_hull_meV_per_atom": 36, "band_gap_eV": 4.24, "magnetic_order": "none"}, "notes_on_the_results": {"notes": ["With 2% less and more volume (steps of 0.02 in ln V), and the shape and atoms relaxed, the pressure changes by +0.56 and −0.50 GPa, which is a bulk modulus of 26.4 GPa. Each 1% of volume changes a by 0.49%, b by 0.18% and c by 0.26%, and the angles too.", "The r²SCAN gap changes by −15 meV when squeezed and by +13 meV when stretched, so dE/d ln V is 0.69 eV and dE/dP is −26.3 meV per GPa.", "The least direct gap changes by −13 meV when squeezed and by +13 meV when stretched, so its dE/d ln V is 0.65 eV and its dE/dP is −24.7 meV per GPa.", "A slope of under 1 eV in the volume is within the method's error, so even its sign is unsure."]}, "run_times": {"this_property": ["r²SCAN relaxation in a fixed cell, 9 runs (22 atoms, 128 k-points): from 19 s (2 steps) to 33 s (6 steps) on 16 vCPUs (AMD EPYC), summing to 3.5 min.", "r²SCAN single point with band energies, 3 runs (22 atoms, 32 k-points): from 10 s (bands at 50 k-points) to 13 s (bands at 56 k-points) on 16 vCPUs (AMD EPYC), summing to 34 s.", "Together these used 65 vCPU-minutes."]}}